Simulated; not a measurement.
{"formula": "RuIr2", "space_group": "I4/mmm", "property": "optical response and colour of a metal", "method": {"name": "r²SCAN", "program": "dft", "known_error": "In our tests on 21 metals, its reflectance near 633 nm missed the measured one by 4 percentage points in the median, but by 19 to 28 in copper, TiN and AuAl₂, and in an earlier test by 38 in VN."}, "notes": ["The spectrum is that of independent particles, without local fields or spin–orbit coupling. The free electrons' damping isn't calculated, but taken as 0.1 eV. The transitions between bands are smeared by 0.1 eV, and their lifetimes, which would smooth peaks and dips, are left out.", "A reflectance is a flat surface's at normal incidence, and the colour is that of its mirror reflection in daylight. They and ε are means over polarisations. The film is free-standing and has that mean ε, and the sunlight is AM1.5G. The sphere is far smaller than the wavelength, and a value for a range is a mean over photon energy.", "The lowest plasmon is taken as the first energy at which ε₁ rises through zero with an ε₂ under 2, or under 5 if that zero is sharp."], "structure": {"cell": {"a": 2.701, "c": 11.484}, "sites": [["Ru", "2a", 0, 0, 0], ["Ir", "4e", 0, 0, 0.336]], "relaxed_in": "r²SCAN", "starting_structure": "a calculated one from the Alexandria database"}, "values": {"unscreened_plasma_energy_of_free_electrons_eV": 9.26, "least_unscreened_plasma_energy_over_polarisations_eV": 8.28, "polarisation_of_plasmon_and_onset": "across c", "lowest_plasmon_eV": null, "interband_onset_eV": null, "reflectance_percent": {"450 nm": 75, "550 nm": 74, "633 nm": 75, "650 nm": 75}, "permittivity_at_633_nm": {"ε1": -24, "ε2": 41}, "interband_ε2": {"0.5 eV": 161, "0.75 eV": 68, "1 eV": 53, "1.25 eV": 45, "1.5 eV": 44, "2 eV": 39, "3 eV": 20, "5 eV": 5.8}, "plasmonic_quality_−ε1/ε2_at_633_nm": 0.59, "colour_CIELAB": {"L*": 89, "a*": 1, "b*": 0, "C*": 1}, "sunlight_absorbed_by_an_opaque_piece_percent": 21, "daylight_through_a_10_nm_film_percent": 8, "width_of_hyperbolic_range_eV": 0.0, "absorption_of_a_small_sphere_in_water_um2_per_um3": {"400 to 700 nm": 6.5, "700 to 1350 nm": 1.9}, "mean_interband_ε2_from_800_to_2500_nm": 63}, "ground_state": {"method": "r²SCAN", "program": "dft", "energy_above_hull_meV_per_atom": 9, "magnetic_order": "none"}, "notes_on_the_results": {"notes": ["The free electrons' plasma energy is 9.26 eV (9.7 across c and 8.3 along c). The plasmon is given for light polarised across c, where the crystal conducts best. That polarisation's ε₁ first rises through zero at 9.47 eV, but with an ε₂ of 3.4 that is too damped to count as a plasmon. With such a loss a zero counts only if its width is under a fifth of its energy, and this one's width is more than that energy. That polarisation has no plasmon up to 24 eV.", "For light polarised across c, the ε₂ of the transitions between bands is already over 1 at 0.3 eV, the lowest energy that is looked at, so no onset is given.", "The absorption of a small sphere of it in water has no strong, clear peak between 0.5 and 5 eV, but rises to 32 μm² per μm³ by 5 eV. The sphere's plasmon needs ε₁ near −3.5 and a small ε₂."]}, "run_times": {"this_property": ["r²SCAN single point with independent-particle optics (3 atoms, 1,600 k-points, 56 bands, k·p interpolation between the k-points): 51 s on 4 vCPUs (Intel Xeon)."]}}